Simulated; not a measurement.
{"title": "On α-AlF₃(01-12) with one added AlF₃ unit, SiCl(CH₃)₃ hands one Cl to one Al atom, and leaves with one of the surface's halogen atoms", "sort": "barrier of a ligand exchange", "process": "A model of a step in thermal atomic layer etching. Materials and reagents are varied systematically, so this pair needn't be a known or workable etch.", "equation": "F* + SiCl(CH₃)₃ → Cl* + SiF(CH₃)₃", "notation": "A star marks what is bound to the surface. Each gas is the one written molecule, though some would condense or form dimers, as those of Al and Ga do strongly.", "surface": "α-AlF₃(01-12) with one added AlF₃ unit. The reacting atom is the added Al. It starts with 5 F as neighbours, of which 1 F is terminal. Only paths that hand the ligand to that atom were searched.", "series": [{"series": "On fluorides and fluorinated surfaces, SiCl(CH₃)₃ hands one Cl to a metal atom, and leaves with one of the surface's halogen atoms", "what_changes": "the surface", "here": "α-AlF₃(01-12) with one added AlF₃ unit"}, {"series": "On surfaces of AlF₃, SiCl(CH₃)₃ hands one Cl to a metal atom, and leaves with one of the surface's halogen atoms", "what_changes": "the face or the site", "here": "α-AlF₃(01-12) with one added AlF₃ unit"}, {"series": "On α-AlF₃(01-12) with one added AlF₃ unit, a reagent hands one Cl to one Al atom, and leaves with one of the surface's halogen atoms", "what_changes": "the reagent", "here": "SiCl(CH₃)₃"}, {"series": "On α-AlF₃(01-12) with one added AlF₃ unit, a compound of Si hands one Cl to one Al atom, and leaves with one of the surface's halogen atoms", "what_changes": "the ligands that stay", "here": "SiCl(CH₃)₃"}, {"series": "On α-AlF₃(01-12) with one added AlF₃ unit, Si(CH₃)₃L hands one L to one Al atom, and leaves with one of the surface's halogen atoms", "what_changes": "the ligand L", "here": "Cl"}], "method": {"slab": "The slab was cut from the crystal, at r²SCAN+rVV10's lattice, as a stoichiometric and nonpolar one whose ending the learned potential PET-MAD chose. Both its sides were relaxed in r²SCAN+rVV10 before its lowest atoms were held. One formula unit was then put on top, in the lowest place that the potential found, as a model of a rough surface. For this record DFT relaxed all but the 56 held atoms of the slab's 196 (Al₄₉F₁₄₇), in a periodic cell of 13.87 by 13.87 Å at 88° (1.92 nm²) that is 30 Å high.", "dft": "Plane-wave PAW DFT, with a cutoff of 570 eV (around which the plane waves fade out), the Γ point alone, Gaussian smearing of 0.02 eV and a dipole correction. Each gas is one molecule in a box, at the same cutoff. Structures were converged on r²SCAN+rVV10's own forces, to 0.03 eV/Å unless a doubt says otherwise, by our optimiser, in which a learned potential only chooses the next point. Each energy is then a single point with a search for lower electronic states, magnetic ones included. The values in HSE06-D3(BJ), rev-vdW-DF2, RPBE and ωB97M-V are such single points on r²SCAN+rVV10's structures, and not those methods' own minima or saddles. RPBE has no dispersion term, so can put a state that dispersion binds, as it does a large adsorbed molecule, far too high.", "search": "Paths were searched with the potential PET-MAD (PET-MAD-S 1.6, learned from r²SCAN without spin), with D3(BJ) added. From 15 choices of reacting atoms it relaxed 224 poses with the bonds half made, tried to climb from 41 of them to saddles, and drove the bonds from 20 other starts, and found 25 paths, repeats included. The choices were of these sorts: Si goes to a terminal F of the same Al atom; Si goes to a bridging F of the same Al atom; Si goes to a bridging F that isn't bonded to that Al atom. 7 of the lowest paths were then tried in DFT. The record gives one that runs downhill from the gas if there is one, and otherwise the lowest, preferring those without side reactions. Each saddle has a negative curvature in DFT, and was followed down on both sides. A lower path, or another reaction altogether, may exist. Any barrier between the gas and the path's start wasn't searched for in DFT. Where a path's products lie above its saddle, it was ranked mostly by their energy in the potential. The potential also searched for deeper bound states, from about 30 starts in which the ligand had already passed. In r²SCAN+rVV10, none had a rise to the products over 0.1 eV above the path's largest.", "zero_point_terms": "They are harmonic, from the vibrations of 20 atoms at and around the reacting bonds, with all the others held.", "warnings": "The optimiser's points go through the program's interface for dynamics, which can warn of a trajectory's energy whenever the search jumps to an unrelated structure. A real change of electronic state at a given structure shows against its single point, and is then listed as a doubt."}, "known_errors": ["This sort missed our check against the temperatures at which chlorosilanes begin to exchange Cl for F on fluoride powders, which tests only an order. Over 14 cases, the path's highest point over the free reagent in r²SCAN+rVV10 put 16 of 22 like pairs (73%) in the measured order, where the mark was 75% and chance gives 50%. No other reagent or sort of surface was tested. Si(CH₃)₄, which doesn't react, lay above SiCl₄ on 5 of the 5 fluorides that have both values, where the mark was 5 of 6. No single step's measured barrier was found.", "A search with twice the effort and another seed led DFT to a highest saddle or a product over 0.1 eV lower in 8 of 28 repeated cases (by up to 1.19 eV), and to another sort of outcome in 3. On bare oxides alone, it found a lower one in 4 of 7. A finer k-mesh changed 14 cases' energies by 0.003 eV on average (0.4% of their mean size), and by at most 0.01.", "Molecules and crystals passed our check of the changes between like cases, against measured or tabulated enthalpies, which include the vibrations that these energies lack. r²SCAN+rVV10's mean errors, with their shares of the enthalpies' mean size, were 0.17 eV (5%) for 19 sublimations of halides, 0.10 eV (9%) for 13 gaseous dimers and adducts, 0.31 eV (33%) for 9 gas reactions that each exchange two to four F for Cl (half of it from InF₃ alone) and 0.33 eV (35%) for 4 reactions that form gaseous acetylacetonates. In the first two groups its values mostly lie above the enthalpies. On r²SCAN+rVV10's structures the four shares were 4, 8, 50 and 52% in HSE06-D3(BJ); 11, 10, 39 and 46% in rev-vdW-DF2; 43, 42, 41 and 53% in RPBE; 4, 5, 35 and 24% in ωB97M-V.", "Energies are electronic ones, extrapolated to no smearing, with no zero-point, thermal or entropy terms and no spin–orbit coupling. They hold for this slab and coverage, and the slab's size wasn't varied for this case."], "doubts": ["Some of these results are doubtful; see the notes after them."], "reacting_bonds": {"site_and_mechanism": "Si goes to a terminal F of the same Al atom", "bonds_to_form": ["Cl198–Al193", "Si197–F195"], "bonds_to_break": ["Si197–Cl198"], "bonds_free_to_break_or_stay": ["F195–Al193"]}, "outcome": "One saddle was found on the path.", "values": [{"quantity": "barrier", "definition": "The energy of the saddle less that of the adsorbed complex. The path itself starts 0.13 eV above the latter, and no barrier between those two was calculated.", "eV": {"r²SCAN+rVV10": 1.86, "HSE06-D3(BJ)": 1.84, "rev-vdW-DF2": 1.71, "RPBE": 1.22, "ωB97M-V": 1.83}, "agreement": "The slab's 4 methods with dispersion span 0.15 eV, or 8% of r²SCAN+rVV10's value.", "zero_point_term_to_add_eV": {"r²SCAN+rVV10": -0.02}}, {"quantity": "saddle's energy from the gas", "definition": "The energy of the saddle less that of the reactants apart. It's negative where the saddle lies below the gas's level.", "eV": {"r²SCAN+rVV10": 0.71, "HSE06-D3(BJ)": 0.76, "rev-vdW-DF2": 0.75, "RPBE": 1.26, "ωB97M-V": 0.7}, "agreement": "The slab's 4 methods with dispersion agree on the sign, and span 0.06 eV, or 8% of r²SCAN+rVV10's value. RPBE, without dispersion, has the same sign as r²SCAN+rVV10.", "zero_point_term_to_add_eV": {"r²SCAN+rVV10": 0.02}}, {"quantity": "reverse barrier", "definition": "The energy of the saddle less that of the path's end.", "eV": {"r²SCAN+rVV10": 1.47, "HSE06-D3(BJ)": 1.44, "rev-vdW-DF2": 1.28, "RPBE": 0.9, "ωB97M-V": 1.44}, "agreement": "The slab's 4 methods with dispersion span 0.19 eV, or 13% of r²SCAN+rVV10's value.", "zero_point_term_to_add_eV": {"r²SCAN+rVV10": -0.02}}, {"quantity": "largest rise", "definition": "Each method's own largest rise from one state to a later one, between the reactants and the products, among the states that it calculated. In r²SCAN+rVV10 it's from the adsorbed complex to the saddle.", "eV": {"r²SCAN+rVV10": 1.86, "HSE06-D3(BJ)": 1.84, "rev-vdW-DF2": 1.71, "RPBE": 1.26, "ωB97M-V": 1.83}, "agreement": "The slab's 4 methods with dispersion span 0.15 eV, or 8% of r²SCAN+rVV10's value.", "zero_point_term_to_add_eV": {"r²SCAN+rVV10": -0.02}}, {"quantity": "adsorption energy", "definition": "The energy of the adsorbed complex less that of the reactants apart. It's negative where the gas binds, before it reacts. Only places near the reacting sites were searched.", "eV": {"r²SCAN+rVV10": -1.15, "HSE06-D3(BJ)": -1.09, "rev-vdW-DF2": -0.96, "RPBE": 0.04, "ωB97M-V": -1.13}, "agreement": "The slab's 4 methods with dispersion agree on the sign, and span 0.19 eV, or 17% of r²SCAN+rVV10's value. RPBE, without dispersion, has the opposite sign to r²SCAN+rVV10.", "zero_point_term_to_add_eV": {"r²SCAN+rVV10": 0.05}}, {"quantity": "reaction energy", "definition": "The energy of the products apart less that of the reactants apart. It's negative where the step releases energy. The surface after was relaxed from this path's end, and may not be in its lowest form.", "eV": {"r²SCAN+rVV10": -0.08, "HSE06-D3(BJ)": -0.08, "rev-vdW-DF2": -0.04, "RPBE": -0.04, "ωB97M-V": -0.09}, "agreement": "The slab's 4 methods with dispersion agree on the sign, and span 0.05 eV. RPBE, without dispersion, has the same sign as r²SCAN+rVV10.", "zero_point_term_to_add_eV": {"r²SCAN+rVV10": -0.01}}, {"quantity": "reaction energy before anything leaves", "definition": "The energy of the path's end less that of the reactants apart.", "eV": {"r²SCAN+rVV10": -0.76, "HSE06-D3(BJ)": -0.68, "rev-vdW-DF2": -0.53, "RPBE": 0.36, "ωB97M-V": -0.74}, "agreement": "The slab's 4 methods with dispersion agree on the sign, and span 0.23 eV, or 30% of r²SCAN+rVV10's value. RPBE, without dispersion, has the opposite sign to r²SCAN+rVV10.", "zero_point_term_to_add_eV": {"r²SCAN+rVV10": 0.04}}, {"quantity": "desorption energy of what leaves", "definition": "The energy of the products apart less that of the path's end. It includes the surface's relaxation afterwards, and no barrier to it was searched for.", "eV": {"r²SCAN+rVV10": 0.68, "HSE06-D3(BJ)": 0.61, "rev-vdW-DF2": 0.48, "RPBE": -0.4, "ωB97M-V": 0.65}, "agreement": "The slab's 4 methods with dispersion agree on the sign, and span 0.20 eV, or 29% of r²SCAN+rVV10's value. RPBE, without dispersion, has the opposite sign to r²SCAN+rVV10.", "zero_point_term_to_add_eV": {"r²SCAN+rVV10": -0.05}}], "rate_constants": {"about": "log₁₀ of rates in s⁻¹ over one saddle at one site, by harmonic transition-state theory. Each takes its method's energies, and r²SCAN+rVV10's quantum vibrations of the atoms that the zero-point terms cover, with those under 50 cm⁻¹ raised to that. The spread is that of the methods with dispersion. It isn't the whole error, since tunnelling, other paths, anharmonic motion and the other atoms' entropy are left out. None is given where a barrier is too low for the theory, or from a molecule that the method binds by under 3kT. They haven't been checked against measurements, and aren't rates of growth or etching.", "tables": [{"of": "From the gas over the saddle. It's for a free site and an ideal gas at 1 Torr, and holds while adsorbed molecules mostly desorb again. None is given where they would mostly fill the site.", "rates": [{"celsius": 150, "log10_per_second": {"r²SCAN+rVV10": null, "HSE06-D3(BJ)": -9.2, "rev-vdW-DF2": -9.1, "RPBE": -15.2, "ωB97M-V": null}}, {"celsius": 250, "log10_per_second": {"r²SCAN+rVV10": -6.9, "HSE06-D3(BJ)": -7.3, "rev-vdW-DF2": -7.2, "RPBE": -12.1, "ωB97M-V": -6.8}, "spread_in_decades": 0.5}, {"celsius": 350, "log10_per_second": {"r²SCAN+rVV10": -5.6, "HSE06-D3(BJ)": -6.0, "rev-vdW-DF2": -5.9, "RPBE": -10.0, "ωB97M-V": -5.5}, "spread_in_decades": 0.5}]}, {"of": "From the adsorbed complex over the saddle. The molecule can desorb instead, so this doesn't rank gases by how readily they react.", "rates": [{"celsius": 150, "log10_per_second": {"r²SCAN+rVV10": -9.1, "HSE06-D3(BJ)": -8.9, "rev-vdW-DF2": -7.4, "RPBE": null, "ωB97M-V": -8.8}, "spread_in_decades": 1.7}, {"celsius": 250, "log10_per_second": {"r²SCAN+rVV10": -4.9, "HSE06-D3(BJ)": -4.8, "rev-vdW-DF2": -3.5, "RPBE": null, "ωB97M-V": -4.7}, "spread_in_decades": 1.4}, {"celsius": 350, "log10_per_second": {"r²SCAN+rVV10": -2.0, "HSE06-D3(BJ)": -1.9, "rev-vdW-DF2": -0.9, "RPBE": null, "ωB97M-V": -1.8}, "spread_in_decades": 1.1}]}, {"of": "Backwards from the path's end over the saddle. The molecule can desorb instead, so this doesn't rank gases by how readily they react.", "rates": [{"celsius": 150, "log10_per_second": {"r²SCAN+rVV10": -4.9, "HSE06-D3(BJ)": -4.5, "rev-vdW-DF2": -2.5, "RPBE": null, "ωB97M-V": -4.5}, "spread_in_decades": 2.4}, {"celsius": 250, "log10_per_second": {"r²SCAN+rVV10": -1.5, "HSE06-D3(BJ)": -1.3, "rev-vdW-DF2": 0.4, "RPBE": null, "ωB97M-V": -1.2}, "spread_in_decades": 1.9}, {"celsius": 350, "log10_per_second": {"r²SCAN+rVV10": 0.7, "HSE06-D3(BJ)": 1.0, "rev-vdW-DF2": 2.3, "RPBE": null, "ωB97M-V": 1.0}, "spread_in_decades": 1.6}]}]}, "states": {"about": "All of these are r²SCAN+rVV10's, unless a key names another method. An atom's number is its place in the cell, and a bonded neighbour is any atom within about 1.3 times the sum of the covalent radii, which at a saddle can be a mere contact. Energies count from the surface before the step, with any arriving gas far away. An imaginary wavenumber is from DFT's curvature along a direction that the optimiser's model gave, so its size is a lower limit. A slab's gap and edges are those of the whole thin slab at its k-points, surface states and underside included, so they aren't the material's own. Where a molecule has no bound empty level, its LUMO is a state of its box. The dipole is the whole cell's, and is positive where its positive end is on top.", "in_order": [{"state": "the surface before the step", "is": "a minimum", "lengths_Å": {"F195–Al193": 1.63}, "bonded_neighbours_Å": {"Al193": "F195 1.63, F181 1.83, F196 1.84, F194 1.84, F183 1.85", "F195": "Al193 1.63"}, "bader_charges_e": {"Al193": 2.64, "F195": -0.86}, "gap_eV": {"r²SCAN+rVV10": 6.67, "HSE06-D3(BJ)": 8.11}, "band_edges_from_the_vacuum_eV": {"r²SCAN+rVV10": {"highest_filled": -9.94, "lowest_empty": -3.27}, "HSE06-D3(BJ)": {"highest_filled": -11.13, "lowest_empty": -3.02}}, "dipole_e_Å": 0.18}, {"state": "the arriving gas", "is": "a molecule of SiC₃H₉Cl", "lengths_Å": {"Si197–Cl198": 2.08}, "bonded_neighbours_Å": {"Si197": "C203 1.86, C199 1.86, C207 1.86, Cl198 2.08", "Cl198": "Si197 2.08"}, "bader_charges_e": {"Si197": 2.96, "Cl198": -0.81}, "homo_lumo_gap_eV": {"r²SCAN+rVV10": 7.08, "HSE06-D3(BJ)": 7.34}}, {"state": "the adsorbed complex", "is": "a minimum off the path, the lowest that was found with the gas whole, which may lie at another site", "energy_eV": -1.15, "lengths_Å": {"Si197–Cl198": 2.18, "Cl198–Al42": 2.4, "Cl198–F164": 2.91}, "bonded_neighbours_Å": {"Al42": "F167 1.78, F168 1.79, F164 1.79, F165 1.81, F166 1.81, Cl198 2.40", "F164": "Al42 1.79, Al30 1.82", "Si197": "C207 1.84, C203 1.84, C199 1.85, Cl198 2.18", "Cl198": "Si197 2.18, Al42 2.40"}, "bader_charges_e": {"Al42": 2.65, "F164": -0.89, "Si197": 2.92, "Cl198": -0.79, "sum over the atoms from the gas": 0.08}, "gap_eV": {"r²SCAN+rVV10": 5.75, "HSE06-D3(BJ)": 6.64}, "dipole_e_Å": 1.16, "other_bonds_since_the_reactants": "Al42–Cl198 formed"}, {"state": "the path's start", "is": "a minimum", "energy_eV": -1.02, "lengths_Å": {"Cl198–Al193": 4.97, "Si197–F195": 5.67, "Si197–Cl198": 2.2, "F195–Al193": 1.63}, "other_bonds_since_the_reactants": "Al44–Cl198 formed"}, {"state": "the saddle", "is": "a saddle", "energy_eV": 0.71, "lengths_Å": {"Cl198–Al193": 2.27, "Si197–F195": 1.95, "Si197–Cl198": 2.53, "F195–Al193": 1.79}, "angles_deg": {"Si197–Cl198–Al193": 87, "F195–Al193–Cl198": 78, "Cl198–Si197–F195": 69, "Al193–F195–Si197": 125}, "imaginary_wavenumber_per_cm": 109, "bonded_neighbours_Å": {"Al193": "F195 1.79, F181 1.87, F183 1.90, F196 1.92, F194 1.92, Cl198 2.27", "F195": "Al193 1.79, Si197 1.95", "Si197": "C203 1.85, C199 1.86, C207 1.87, F195 1.95, Cl198 2.53", "Cl198": "Al193 2.27, Si197 2.53"}, "bader_charges_e": {"Al193": 2.63, "F195": -0.9, "Si197": 2.93, "Cl198": -0.76}, "gap_eV": {"r²SCAN+rVV10": 5.03, "HSE06-D3(BJ)": 5.92}, "dipole_e_Å": 1.19}, {"state": "the path's end", "is": "a minimum", "energy_eV": -0.76, "lengths_Å": {"Cl198–Al193": 2.07, "Si197–F195": 1.61, "Si197–Cl198": 4.54, "F195–Al193": 3.44}, "bonded_neighbours_Å": {"Al193": "F181 1.82, F194 1.83, F196 1.85, F183 1.87, Cl198 2.07", "F195": "Si197 1.61", "Si197": "F195 1.61, C199 1.85, C207 1.85, C203 1.88", "Cl198": "Al193 2.07"}, "bader_charges_e": {"Al193": 2.6, "F195": -0.88, "Si197": 3.06, "Cl198": -0.81}, "gap_eV": {"r²SCAN+rVV10": 5.28, "HSE06-D3(BJ)": 6.2}, "dipole_e_Å": 0.84}, {"state": "the surface after the step", "is": "a minimum", "lengths_Å": {"Cl198–Al193": 2.06}, "bonded_neighbours_Å": {"Al193": "F181 1.83, F194 1.85, F196 1.85, F183 1.86, Cl198 2.06", "Cl198": "Al193 2.06"}, "bader_charges_e": {"Al193": 2.6, "Cl198": -0.8}, "gap_eV": {"r²SCAN+rVV10": 5.62, "HSE06-D3(BJ)": 6.56}, "band_edges_from_the_vacuum_eV": {"r²SCAN+rVV10": {"highest_filled": -8.82, "lowest_empty": -3.2}, "HSE06-D3(BJ)": {"highest_filled": -9.51, "lowest_empty": -2.95}}, "dipole_e_Å": 0.25}, {"state": "the leaving gas", "is": "a molecule of SiC₃H₉F", "lengths_Å": {"Si197–F195": 1.61}, "bonded_neighbours_Å": {"F195": "Si197 1.61", "Si197": "F195 1.61, C207 1.86, C199 1.86, C203 1.86"}, "bader_charges_e": {"F195": -0.88, "Si197": 3.06}, "homo_lumo_gap_eV": {"r²SCAN+rVV10": 7.31, "HSE06-D3(BJ)": 7.63}}]}, "structures": {"about": "Positions in Å of the reacting groups and the atoms that hold them, with the vacuum along +z. The minima and saddles are r²SCAN+rVV10's. The slab is periodic in its plane, so two bonded atoms may be printed a cell apart.", "the path's start": "Al44 0.65 7.31 14.77; F181 3.51 0.86 16.38; F183 1.05 3.41 16.54; Al193 2.30 2.10 16.95; F194 1.09 0.82 16.41; F195 2.33 2.10 18.59; F196 3.62 3.28 16.41; Si197 1.86 7.73 18.94; Cl198 0.89 6.86 17.18; C199 0.44 7.70 20.13; H200 0.05 6.69 20.27; H201 0.78 8.07 21.11; H202 -0.37 8.35 19.79; C203 3.18 6.50 19.35; H204 2.76 5.50 19.47; H205 3.94 6.48 18.57; H206 3.66 6.78 20.29; C207 2.44 9.43 18.55; H208 3.29 9.40 17.88; H209 1.65 10.04 18.10; H210 2.74 9.91 19.48", "the saddle": "Al44 0.61 7.30 14.61; F181 3.51 0.84 16.39; F183 1.03 3.31 16.58; Al193 2.31 2.04 17.17; F194 1.06 0.84 16.35; F195 2.12 0.86 18.49; F196 3.60 3.21 16.36; Si197 2.62 1.17 20.35; Cl198 2.67 3.32 19.01; C199 1.15 0.13 20.78; H200 1.07 -0.77 20.16; H201 1.20 -0.16 21.83; H202 0.23 0.70 20.65; C203 4.25 0.34 20.07; H204 4.18 -0.52 19.41; H205 4.98 1.04 19.65; H206 4.66 0.01 21.03; C207 2.81 2.34 21.81; H208 3.68 2.98 21.72; H209 1.92 2.96 21.95; H210 2.92 1.72 22.70", "the path's end": "Al44 0.60 7.31 14.59; F181 3.51 0.85 16.37; F183 1.05 3.37 16.57; Al193 2.30 2.06 17.00; F194 1.07 0.85 16.40; F195 2.30 -1.33 17.63; F196 3.58 3.26 16.41; Si197 3.08 -2.42 18.52; Cl198 2.37 2.03 19.07; C199 1.84 -3.52 19.33; H200 1.18 -3.95 18.58; H201 2.32 -4.33 19.88; H202 1.23 -2.95 20.03; C203 4.11 -3.37 17.26; H204 3.44 -4.03 16.70; H205 4.70 -2.65 16.69; H206 4.85 -4.04 17.70; C207 4.18 -1.51 19.69; H208 4.89 -0.86 19.15; H209 3.60 -0.87 20.36; H210 4.77 -2.20 20.30"}, "notes_on_the_results": {"doubts": ["In the adsorbed complex, from which the barrier counts, the gas is bonded to Al42 and not to the reacting site. It binds there by 1.15 eV in r²SCAN+rVV10, so much of that value may be its release, and not the reaction's own barrier."]}, "run_times": ["search for a molecule's low forms with the learned potential OrbMol-v2, 2 runs (14 atoms): 22 to 32 s each on 8 vCPUs (AMD EPYC).", "search for the step's paths with the learned potential PET-MAD and D3(BJ) (210 atoms): 8,127 s on 16 vCPUs (Intel Xeon).", "r²SCAN+rVV10 relaxation, with the learned potential PET-MAD choosing the steps, 10 runs (196 to 210 atoms): 83 to 467 s each on 16 vCPUs (AMD EPYC, Intel Xeon).", "r²SCAN+rVV10 single point, with a search for lower electronic states, 13 runs (196 to 210 atoms): 96 to 338 s each on 16 vCPUs (AMD EPYC, AMD EPYC 9755, AMD EPYC 9R45, Intel Xeon).", "r²SCAN+rVV10 relaxation of a molecule in the DFT code, with the learned potential PET-MAD choosing the steps, 3 runs (14 atoms): 24 to 39 s each on 8 vCPUs (AMD EPYC, Intel Xeon).", "r²SCAN+rVV10 single point of a molecule in the DFT code, with a search for lower electronic states, 5 runs (14 atoms): 28 to 75 s each on 8 vCPUs (AMD EPYC, Intel Xeon).", "r²SCAN+rVV10 search for saddles and their ends in the DFT code, with the learned potential PET-MAD choosing the steps (210 atoms): 3,050 s on 16 vCPUs (AMD EPYC).", "rev-vdW-DF2 single point of a molecule in the DFT code, with a search for lower electronic states, 4 runs (14 atoms): 30 to 49 s each on 8 vCPUs (AMD EPYC, Intel Xeon).", "RPBE single point of a molecule in the DFT code, with a search for lower electronic states, 4 runs (14 atoms): 9 to 30 s each on 8 vCPUs (AMD EPYC).", "HSE06-D3(BJ) single point of a molecule in the DFT code, with a search for lower electronic states, 4 runs (14 atoms): 38 to 99 s each on 8 vCPUs (AMD EPYC, Intel Xeon).", "ωB97M-V single point of a molecule in the DFT code, with a search for lower electronic states, 2 runs (14 atoms): 98 to 158 s each on 8 vCPUs (AMD EPYC).", "rev-vdW-DF2 single point, with a search for lower electronic states, 3 runs (196 atoms): 75 to 115 s each on 16 vCPUs (AMD EPYC).", "RPBE single point, with a search for lower electronic states, 3 runs (196 atoms): 58 to 93 s each on 16 vCPUs (AMD EPYC, Intel Xeon).", "HSE06-D3(BJ) single point, with a search for lower electronic states, 3 runs (196 atoms): 17 to 22 s each on one H200.", "ωB97M-V single point, with a search for lower electronic states (196 atoms): 44 s on one H100.", "rev-vdW-DF2 single points on 4 structures in the DFT code, with a search for lower electronic states (210 atoms): 851 s on 16 vCPUs (Intel Xeon).", "RPBE single points on 4 structures in the DFT code, with a search for lower electronic states (210 atoms): 467 s on 16 vCPUs (Intel Xeon 6975P-C).", "HSE06-D3(BJ) single points on 4 structures in the DFT code, with a search for lower electronic states (210 atoms): 2,568 s on 16 vCPUs (Intel Xeon).", "a run of the DFT code that needed more memory (210 atoms): 5,150 s on 16 vCPUs (Intel Xeon).", "ωB97M-V single points on 4 structures in the DFT code, with a search for lower electronic states (210 atoms): 211 s on one H100.", "r²SCAN+rVV10 force constants by finite differences in the DFT code, 5 runs (196 to 210 atoms): 732 to 3,170 s each on 16 vCPUs (AMD EPYC, Intel Xeon).", "r²SCAN+rVV10 force constants by finite differences in the DFT code, 2 runs (14 atoms): 357 to 386 s each on 8 vCPUs (AMD EPYC).", "search for bound states with the learned potential PET-MAD and D3(BJ) (210 atoms): 597 s on 16 vCPUs (AMD EPYC).", "ωB97M-V single point, with a search for lower electronic states, 2 runs (196 atoms): 52 s each on one H200.", "search for low forms with the learned potential PET-MAD and D3(BJ) (196 atoms): 1,807 s on 16 vCPUs (Intel Xeon).", "r²SCAN+rVV10 relaxation of a molecule in the DFT code, with the learned potential OrbMol-v2 choosing the steps, 2 runs (14 atoms): 19 to 33 s each on 16 vCPUs (AMD EPYC).", "a run of the DFT code that needed more memory, 2 runs (14 atoms): 55 to 87 s each on 8 vCPUs (AMD EPYC).", "ωB97M-V single point of a molecule in the DFT code, with a search for lower electronic states, 2 runs (14 atoms): 18 to 19 s each on one H200."]}